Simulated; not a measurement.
{"formula": "Rh2VSn", "space_group": "I4/mmm", "property": "magnetocrystalline anisotropy and orbital moments", "method": {"name": "r²SCAN with spin–orbit coupling, in the projected form, by second variation, summed by tetrahedra", "program": "dft", "known_error": "On 20 ferromagnetic metals in our tests, given their measured structures and orders, it had the measured easy direction for 16 and the anisotropy constant within a factor of two for 10, but another order can reverse its sign. r²SCAN has no unique form for spins that can tilt. On 60 random magnets with small cells, in the DFT code but with smearing, older PAW data and coarser k-meshes, the spin–orbit part in its multicollinear form, which we trust less, differed from the projected form's by a median of 21%, and had the other sign for 6. In the projected form, second variation came within 10% of self-consistent runs for 56 of the 58 of those that had both."}, "notes": ["The anisotropy is for 0 K, and includes the dipolar energy. We haven't tested the orbital moments against measurements.", "The remaining notes are on the crystal's structure and ground state.", "r²SCAN can give a metal moments that are too large, or that the real one lacks, and can choose the wrong order."], "caution": "Some of these results are doubtful; see the notes after them.", "values": {"anisotropy_constant_MJ_per_m3": -0.11, "anisotropy_energy_meV_per_magnetic_atom": -0.042, "easy_plane_at_right_angles_to": "c", "direction_is_clear_of_the_k_point_error": true, "orbital_moments_μB": {"spins along c": {"V": -0.018}, "spins along a": {"V": -0.002}}}, "structure": {"cell": {"a": 4.121, "c": 7.176}, "sites": [["Rh", "4d", 0, 0.5, 0.25], ["V", "2a", 0, 0, 0], ["Sn", "2b", 0, 0, 0.5]], "relaxed_in": "r²SCAN", "starting_structure": "a measured one from the Crystallography Open Database"}, "ground_state": {"method": "r²SCAN", "program": "dft", "energy_above_hull_meV_per_atom": 0, "magnetic_order": "antiferromagnetic"}, "notes_on_the_results": {"notes": ["In the calculated order, spins are opposed in all of the V–V pairs at 4.12 Å and in half at 4.62 Å. The real crystal's pattern can be another.", "Spin–orbit coupling is added to the collinear state by second variation. In r²SCAN the spin moments within atomic spheres are V ±1.81 μB.", "The spins lie in the plane at right angles to c. Along c they cost 0.042 meV per magnetic atom more, so K = −0.109 MJ/m³, to within about 0.051 from the k-points and how they are summed.", "In meV per magnetic atom, the energy along a less that along c is made of −0.0077 from spin–orbit coupling in second variation with smearing, −0.0390 from removing the smearing and +0.0051 from the dipolar fields between the atoms (without a sample's shape). Half the change in each element's spin–orbit energy is Rh −0.0282, V +0.0528, Sn −0.0327. That splits what two elements cause together equally between them, and would add up to the first part if second order were exact. The shares leave out what removing the smearing adds, so they are at best a rough guide to which element causes the anisotropy.", "Orbital moments are means over a site's atoms, projected on orthogonalised (Löwdin) atomic orbitals, in second variation, and positive where parallel to the atom's spin.", "The elements' parts nearly cancel, so second variation may be far off a self-consistent result.", "The dipolar part is summed over the spin density of the run without spin–orbit coupling. It leaves out each atom's field on itself, taking an atom to be all the points that lie nearest to it.", "In its projected form, r²SCAN sees the spin density only along the direction that is being tested, so a tilt of the spins away from that direction has no exchange field.", "The finest k-mesh has 1,944 points. The directions' energies are summed on it by tetrahedra, which have no smearing but converge more slowly with the k-mesh. The density, the spin and orbital moments and the elements' shares have a Gaussian smearing of 0.1 eV. The PAW data and the cutoff, of 495 eV, are the defaults of the DFT code.", "The remaining notes are on the crystal's structure and ground state.", "Learned potentials relaxed some other structures of this formula and put them higher, and DFT didn't calculate them, so one may still be lower."]}, "run_times": {"this_property": ["r²SCAN single point (16 atoms, 243 k-points, spin-polarised): 22 s on 8 vCPUs (Intel Xeon).", "NumPy and SciPy, dipolar sum over the spin density: 6 s on 8 vCPUs (Intel Xeon).", "r²SCAN single point with force-theorem magnetic anisotropy, continued from the converged state (16 atoms, 243 k-points, 1,944-point k-mesh for the non-self-consistent bands, spin-polarised): 3.4 min on 8 vCPUs (Intel Xeon).", "Together these used 31 vCPU-minutes."]}}